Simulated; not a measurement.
{"formula": "CaNiIn2", "space_group": "Cmcm", "property": "optical response and colour of a metal", "method": {"name": "r²SCAN", "program": "dft", "known_error": "In our tests on 21 metals, its reflectance near 633 nm missed the measured one by 4 percentage points in the median, but by 19 to 28 in copper, TiN and AuAl₂, and in an earlier test by 38 in VN."}, "notes": ["The spectrum is that of independent particles, without local fields or spin–orbit coupling. The free electrons' damping isn't calculated, but taken as 0.1 eV. The transitions between bands are smeared by 0.1 eV, and their lifetimes, which would smooth peaks and dips, are left out.", "A reflectance is a flat surface's at normal incidence, and the colour is that of its mirror reflection in daylight. They and ε are means over polarisations. The film is free-standing and has that mean ε, and the sunlight is AM1.5G. The sphere is far smaller than the wavelength, and a value for a range is a mean over photon energy. The dip is the lowest clear local minimum from 390 to 750 nm, and its place is only rough.", "The lowest plasmon is taken as the first energy at which ε₁ rises through zero with an ε₂ under 2, or under 5 if that zero is sharp. The strongest peak of energy loss can lie far higher. Over 8 eV ε₁ often grazes zero, so the plasmon can be many eV wide, and another zero could have counted. Its energy hasn't been tested against measurement."], "structure": {"cell": {"a": 4.314, "b": 10.464, "c": 7.551}, "sites": [["Ca", "4c", 0, 0.0599, 0.25], ["Ni", "4c", 0, 0.7816, 0.25], ["In", "8f", 0, 0.3484, 0.0529]], "relaxed_in": "r²SCAN", "starting_structure": "a calculated one from the Materials Project"}, "values": {"unscreened_plasma_energy_of_free_electrons_eV": 4.64, "least_unscreened_plasma_energy_over_polarisations_eV": 3.68, "polarisation_of_plasmon_and_onset": "along c", "lowest_plasmon_eV": 11.94, "interband_onset_eV": null, "reflectance_percent": {"450 nm": 54, "550 nm": 51, "633 nm": 48, "650 nm": 48}, "permittivity_at_633_nm": {"ε1": 2.1, "ε2": 18}, "dip_in_reflectance": {"wavelength_nm": 650, "reflectance_percent": 48}, "interband_ε2": {"0.5 eV": 42, "0.75 eV": 32, "1 eV": 28, "1.25 eV": 19, "1.5 eV": 17, "2 eV": 18, "3 eV": 14, "5 eV": 6.1}, "colour_CIELAB": {"L*": 77, "a*": -1, "b*": -3, "C*": 3}, "sunlight_absorbed_by_an_opaque_piece_percent": 41, "daylight_through_a_10_nm_film_percent": 26, "width_of_hyperbolic_range_eV": 0.0, "absorption_of_a_small_sphere_in_water_um2_per_um3": {"400 to 700 nm": 16, "700 to 1350 nm": 7.0}, "mean_interband_ε2_from_800_to_2500_nm": 27}, "ground_state": {"method": "r²SCAN", "program": "dft", "energy_above_hull_meV_per_atom": 2, "magnetic_order": "none"}, "notes_on_the_results": {"notes": ["The free electrons' plasma energy is 4.64 eV (4.7 along a, 3.7 along b and 5.4 along c). The plasmon is given for light polarised along c, where the crystal conducts best. That polarisation's ε₁ first rises through zero at 1.98 eV, but with an ε₂ of 10 that is too damped to count as a plasmon. The lowest zero that is sharp, or has little loss, is the plasmon at 11.94 eV.", "For light polarised along c, the ε₂ of the transitions between bands is already over 1 at 0.3 eV, the lowest energy that is looked at, so no onset is given. A clear window, in which it stays under 1 just above the plasmon, is looked for only where the plasmon lies under 5 eV.", "At 633 nm, by axis, ε is 4.8 + 13i along a, 1.7 + 29i along b and −0.30 + 10i along c. Depending on the polarisation, it reflects 42% along a, 59% along b and 43% along c, a contrast of 17 points.", "The absorption of a small sphere of it in water has no strong, clear peak between 0.5 and 5 eV, but rises to 88 μm² per μm³ by 5 eV. The sphere's plasmon needs ε₁ near −3.5 and a small ε₂.", "From 2.00 eV to 2.89 eV, ε₁ is negative for one polarisation and positive for another, and that is the widest of several such stretches. But to count as hyperbolic it has to be larger in size than ε₂ in both, and no such range is 0.05 eV wide. Within that stretch it comes nearest at 2.44 eV, where ε is −1.0 + 17i along a, −7.3 + 16i along b and 5.9 + 14i along c."]}, "run_times": {"this_property": ["r²SCAN single point with independent-particle optics (8 atoms, 400 k-points, 69 empty bands): 17 min on 4 vCPUs (AMD EPYC)."]}}